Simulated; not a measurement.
{"formula": "Mn2Co2GeSi", "space_group": "Pmc2_1", "property": "magnetic moments under pressure", "method": {"name": "r²SCAN, from cells of slightly less and more volume with the shape and atoms relaxed, at 0 K", "program": "dft", "known_error": "In our tests of r²SCAN on three strongly magnetic metals, the net moment's fall with pressure was within 12% of the measured one in two of them, but three times too small in YFe₂, and in 29 crystals whose d ln m/d ln V was 1 or more, another meta-GGA found no magnetic order in half, and typically differed by a factor of two in the rest."}, "notes": ["r²SCAN can give V, Cr or Mn moments that are too large, or that the real metal lacks, and may then make it far too soft. In one test, on ten metals in which a third or more of the atoms were of those elements and had at least 1 μB, three bulk moduli were 24 to 43% below the measured ones, and the rest within 18%.", "The remaining notes are on the crystal's structure and ground state.", "r²SCAN puts the magnetic metals Cr, Fe and Co too low in energy beside many of their compounds, so one that has been made can seem unstable, most of all where that element is among its competing phases.", "r²SCAN can give a metal moments that are too large, or that the real one lacks, and can choose the wrong order.", "r²SCAN's large moments on Mn made several metals' volumes over 5% too large in our tests."], "values": {"log_moment_slope_with_log_volume": 0.31, "hydrostatic_bulk_modulus_GPa": 158}, "structure": {"cell": {"a": 3.76, "b": 6.835, "c": 5.83}, "sites": [["Mn", "2a", 0, 0.0569, 0], ["Mn", "2b", 0.5, 0.4347, 0.0339], ["Co", "2a", 0, 0.3004, 0.3429], ["Co", "2b", 0.5, 0.1853, 0.6662], ["Ge", "2a", 0, 0.3684, 0.7394], ["Si", "2b", 0.5, 0.126, 0.2867]], "relaxed_in": "r²SCAN", "starting_structure": "a calculated one from the Materials Project"}, "ground_state": {"method": "r²SCAN", "program": "dft", "energy_above_hull_meV_per_atom": 37, "magnetic_order": "ferromagnetic"}, "notes_on_the_results": {"notes": ["With 2% less and more volume (steps of 0.02 in ln V), and the shape and atoms relaxed, in the same magnetic order, the pressure changes by +3.29 and −3.03 GPa, which is a bulk modulus of 158 GPa. Each 1% of volume changes a by 0.31%, b by 0.16% and c by 0.52%.", "The integral of the spin density's size, which is 1.58 μB per atom, changes by −0.69% when squeezed and by +0.54% when stretched, so d ln m/d ln V is 0.31. The net moment changes by −0.026 and +0.011 μB per formula unit."]}, "run_times": {"this_property": ["r²SCAN relaxation in a fixed cell, 6 runs (12 atoms, 540 k-points, spin-polarised): from 42 s (2 steps) to 1.9 min (5 steps) on 16 vCPUs (Intel Xeon), summing to 7.1 min."]}}